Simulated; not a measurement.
{"formula": "CsK2Cu3P2", "space_group": "R-3m", "property": "orbital make-up of the electronic states", "method": {"name": "r²SCAN+rVV10, with Löwdin's projections of the states", "program": "our DFT code", "known_error": "In our tests on 61 crystals, our DFT code and VASP agreed within 0.05 eV on a centre and 1 point on a share nine times in ten, but another choice of orbitals often changes a share by 10 to 60% of itself, and typically moves a centre by 0.1 eV, or by 0.3 for an early metal's d and 0.7 for a metal's p."}, "notes": ["Our DFT code projects the states on free atoms' orbitals, made orthogonal by Löwdin's method, and our own script averages over energy, so counts and shares are approximate.", "A shell's centre is the mean energy of the middle 80% of its filled states, over all its element's atoms, and its marks are the means around their 10% and 90% points. Its count includes its share of the bonds, so a formally empty shell has one too.", "Energies are from the valence-band top, and states are counted down to −12 eV, or −17 for Cs 5p, K 3p and P 3p. A shell may have gaps between its marks, so its centre is a mean and needn't be a level. Weight in a distant band can pull a mark far out, and the centre too.", "The shares of the highest filled and the lowest empty state are means over any states that are degenerate with them. Those within 0.3 eV can differ, since a flatter band nearby can outweigh that state.", "The empty d shell of Cs isn't projected on, so the other atoms' shares take in part of that weight.", "These states are calculated without spin–orbit coupling, which would split Cs 5p.", "The remaining notes are on the crystal's structure and ground state.", "The gap in r²SCAN+rVV10 is typically 20 to 30% too narrow, by our tests."], "caution": "Some of these results are doubtful; see the notes after them.", "values": {"filled_shells": {"Cs 5p": {"electrons_per_atom": 6.0, "centre_eV": -9.43, "lower_mark_eV": -9.8, "upper_mark_eV": -9.2}, "K 3p": {"electrons_per_atom": 6.0, "centre_eV": -14.53, "lower_mark_eV": -14.6, "upper_mark_eV": -14.4}, "Cu 3d": {"electrons_per_atom": 9.8, "centre_eV": -2.14, "lower_mark_eV": -3.3, "upper_mark_eV": -1.2}, "P 3p": {"electrons_per_atom": 4.5, "centre_eV": -2.11, "lower_mark_eV": -4.0, "upper_mark_eV": -0.4}}, "shares_within_0.3_eV_of_the_valence_band_top_percent": {"P 3p": 49, "Cu 3d": 39, "the rest": 13}, "shares_within_0.3_eV_of_the_conduction_band_bottom_percent": {"P 3p": 7, "Cu 3d": 2, "the rest": 91}, "shares_of_the_highest_filled_state_percent": {"Cu 3d": 50, "P 3p": 32, "the rest": 18}, "shares_of_the_lowest_empty_state_percent": {"P 3p": 9, "the rest": 91}}, "structure": {"cell": {"a": 5.712, "c": 20.315}, "sites": [["Cs", "3a", 0, 0, 0], ["K", "6c", 0, 0, 0.4096], ["Cu", "9d", 0.5, 0, 0.5], ["P", "6c", 0, 0, 0.2407]], "relaxed_in": "r²SCAN+rVV10", "starting_structure": "a calculated one, made by putting other elements into a structure from the Materials Project or the Crystallography Open Database and relaxing it with the learned potential PET-OMat"}, "ground_state": {"method": "r²SCAN+rVV10", "program": "our DFT code", "energy_above_hull_meV_per_atom": 0, "magnetic_order": "none"}, "notes_on_the_results": {"notes": ["The highest energy at which Cs 5p holds most of the states is −9.00 eV, and the next band begins 4.80 eV above that. The highest energy at which K 3p holds most of the states is −14.40 eV, and the next band begins 3.65 eV above that.", "The rest of the states lies in shells that aren't named, such as most elements' outer s, or in no orbital, as between the atoms. At the conduction-band bottom it is so large that the named shells are a poor description. Most metals' empty p shells aren't projected on, so their neighbours' counts and shares take in part of that weight."]}, "run_times": {"this_property": ["Our DFT code, r²SCAN+rVV10 single point with density of states (8 atoms, 5×5×5 k-mesh, 12×12×12 k-mesh for the density of states): 30 s on 16 vCPUs (Intel Xeon)."]}}